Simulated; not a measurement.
{"formula": "BaNpO3", "space_group": "Pnma", "property": "relaxed structure and formation energy", "method": {"name": "r²SCAN+U (U = 1 eV on Np)", "program": "dft", "known_error": "On 18 oxides and halides of Np and Pu in our tests, each left out of the fit of its elements' energies, it missed measured formation enthalpies by 0.04 eV per atom on average, but, partly against estimated enthalpies, it put some halides 0.05 to 0.27 too low."}, "notes": ["A learned potential took the relaxation's first steps, and DFT finished it. No distortion of lower symmetry was looked for, except any that an order of spins or orbitals brings, so the crystal may be unstable against one.", "The values with spin–orbit coupling rest on a further run, with no atom moved and the spins started along c. All the others leave it out.", "The hull is built from a list of measured and predicted phases of these elements, in the same method. Most of those were relaxed by a learned potential and then loosely by DFT, which in a few left the potential's cell as it was.", "The energies of the metals with a U, and of O₂, F₂ and Cl₂, each have a shift that is fitted to measured formation enthalpies.", "A label such as O1 counts that element's sites, in the structure's order.", "The formation energy is relative to bcc Ba, Np's fitted energy and O₂'s fitted energy.", "The moments on neptunium are the spins alone, without the orbital moment, which opposes the spin and is usually as large or larger. The real moments on neptunium, and their order, may be quite different, or they may vanish.", "Neptunium has no stable isotope, so this crystal is radioactive.", "The formation energy isn't corrected for spin–orbit coupling.", "In our tests on NpO₂ and PuO₂, the gap in r²SCAN+U was 0.9 to 1.4 eV too narrow (against the measured gaps in McCleskey et al., J. Appl. Phys. 113, 013515, 2013).", "With spin–orbit coupling a gap in r²SCAN+U is usually too narrow, so it needn't be nearer the real one than the gap without.", "r²SCAN+U can choose the wrong magnetic order, or give one to a crystal that really has none."], "caution": "Some of these results are doubtful; see the notes after them.", "values": {"formation_energy_eV_per_atom": -3.444, "energy_above_hull_meV_per_atom": 0, "band_gap_eV": 2.38, "gap_is_direct": false, "least_direct_gap_eV": 2.44, "density_g_per_cm3": 8.2, "volume_Å3_per_atom": 17.11, "magnetic_order": "antiferromagnetic", "kind_of_order_is_decided_in_this_method": true, "net_moment_μB_per_formula_unit": 0.0, "band_gap_with_spin_orbit_eV": 2.18, "dimensions_of_bonding": 3, "is_polar": false, "nearest_neighbours_Å": {"Np–O": 2.25, "Ba–O": 2.69}, "neighbours": {"Ba": "9 O at 2.69 to 3.37 Å [3 more O at 3.58 to 3.62 Å]", "Np": "6 O at 2.25 Å [NpO₆ octahedron]", "O1": "2 Np at 2.25 Å (154° apart) and 3 Ba (1 at 2.69, 1 at 2.95 and 1 at 3.37 Å)", "O2": "2 Np at 2.25 Å (158° apart) and 3 Ba (1 at 2.73, 1 at 2.95 and 1 at 3.21 Å)"}, "shortest_distances_of_other_pairs_Å": {"Ba–Np": 3.71}, "lowest_mixture_of_other_formulas": [{"formula": "Ba3Np2O7", "space_group": "I4/mmm", "share_of_atoms": 0.8, "formation_energy_eV_per_atom": -3.317, "structure_is_from": "Alexandria"}, {"formula": "NpO2", "space_group": "Fm-3m", "share_of_atoms": 0.2, "formation_energy_eV_per_atom": -3.662, "structure_is_from": "the Materials Project"}], "energy_above_that_mixture_meV_per_atom": -58}, "structure": {"cell": {"a": 6.233, "b": 8.788, "c": 6.248}, "sites": [["Ba", "4c", 0.0197, 0.25, 0.4928], ["Np", "4a", 0, 0, 0], ["O", "4c", 0.4853, 0.25, 0.5786], ["O", "8d", 0.2241, 0.5426, 0.7245]], "relaxed_in": "r²SCAN+U (U = 1 eV on Np)", "before_relaxation": {"source": "a calculated one from the Open Quantum Materials Database", "space_group": "Pnma", "cell": {"a": 6.273, "b": 8.849, "c": 6.233}, "sites": [["Ba", "4c", 0.0287, 0.25, 0.4941], ["Np", "4a", 0, 0, 0], ["O", "4c", 0.4786, 0.25, 0.5738], ["O", "8d", 0.2126, 0.5389, 0.712]]}}, "notes_on_the_results": {"notes": ["Through its 9 O, Ba shares faces with 2 Np, edges with 6 Ba and 6 Np, and corners with 6 Ba. Through its 6 O, Np shares faces with 2 Ba, edges with 6 Ba, and corners with 6 Np (Np–O–Np 154 to 158°).", "Learned potentials relaxed some other structures of this formula and put them higher, and DFT didn't calculate them, so one may still be lower. The nearest is in space group Pm-3m, and is estimated to lie about 55 meV per atom higher.", "The relaxed crystal is itself among the listed phases, one built by analogy with a form of BaPuO₃.", "Occupations of the f shells' natural orbitals, out of 1 for each spin, with U = 1 eV on Np: Np, majority 0.99 × 3, 0.14 × 3, 0.00 and minority 0.11, 0.10 × 2, 0.04 × 3, 0.00. These 5f orbitals are found without spin–orbit coupling, which would mix them, so the real states are combinations of them.", "The electrons with a U may settle in several states, and this is the lowest that a search found in this cell.", "The band gap is indirect, from the zone-boundary point k = (0.5, 0.5, 0) to Γ. The least direct gap lies at Γ. Here k is in the reciprocal axes of the conventional cell."]}, "run_times": {"relaxation_and_ground_state": ["The learned potential PET-OMat, first guess at the structure, which DFT may not use (20 atoms): 9 s on 4 vCPUs (AMD EPYC).", "r²SCAN+U single point, with its SCF unconverged (20 atoms, 36 k-points, spin-polarised): 4.0 min on 4 vCPUs (Intel Xeon).", "r²SCAN+U single point, 8 runs (spin-polarised): from 25 s (20 atoms, 24 k-points, light settings) to 3.0 min (20 atoms, 36 k-points) on 16 vCPUs, summing to 13 min.", "r²SCAN+U single point, 18 runs: from 65 s (20 atoms, 24 k-points, light settings) to 9.1 min (40 atoms, 12 k-points, spin-polarised, light settings) on 4 vCPUs (Intel Xeon), summing to 68 min.", "r²SCAN+U search for the lowest filling of the orbitals, 2 runs (20 atoms, 8 k-points, spin-polarised, light settings): 71 to 91 s each on 4 vCPUs (Intel Xeon).", "r²SCAN+U relaxation (20 atoms, 36 k-points, spin-polarised, 7 steps): 4.5 min on 16 vCPUs (Intel Xeon).", "r²SCAN+U single point with band energies, 4 runs (20 atoms, spin-polarised): from 43 s (24 k-points, bands at 13 k-points) to 3.2 min (120 k-points, bands at 25 k-points) on 16 vCPUs (Intel Xeon), summing to 8.0 min.", "r²SCAN+U+SOC single point with band energies, 2 runs (20 atoms, 24 k-points): 9.3 min (bands at 13 k-points) and 24 min (with a search for the band edges over many further k-points) on 16 vCPUs (Intel Xeon).", "Together these used 21 vCPU-hours."]}}